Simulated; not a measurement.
{"formula": "MnAl", "space_group": "Pnma", "property": "plasma frequency and Fermi velocity", "method": {"name": "r²SCAN", "program": "The DFT code and BoltzTraP2 26.3.1", "known_error": "In our tests on 28 metals, its plasma frequencies missed the measured ones by 13% in the median and were mostly too high, most of all in the magnets Fe and FeSn, at 1.7 and 2.6 times the measured."}, "notes": ["BoltzTraP2 interpolated the bands from 300 irreducible k-points. The sums over the Fermi surface are at 300 K, without spin–orbit coupling. The plasma frequency is Drude's, unscreened. All electrons are taken to have one mean free path λ, which isn't calculated. Correlations that make electrons heavier are left out.", "These are the figures of the magnetic order that is given, and can change much with that order.", "The remaining notes are on the crystal's structure and ground state.", "r²SCAN can give a metal moments that are too large, or that the real one lacks, and can choose the wrong order.", "r²SCAN's large moments on Mn made several metals' volumes over 5% too large in our tests."], "caution": "The crystal's structure or ground state is in some doubt; see the notes after the results.", "structure": {"cell": {"a": 4.898, "b": 4.354, "c": 5.239}, "sites": [["Mn", "4c", 0.1112, 0.25, 0.1276], ["Al", "4c", 0.0973, 0.25, 0.6259]], "relaxed_in": "r²SCAN", "starting_structure": "a calculated one from the Alexandria database"}, "values": {"plasma_frequency_eV": 4.7, "rms_fermi_velocity_1e5_m_per_s": 5.26, "resistivity_times_mean_free_path_1e-16_ohm_m2": 14.0, "lowest_plasma_frequency_eV": 3.87, "highest_plasma_frequency_eV": 5.72, "resistivity_times_mean_free_path_along_best_axis_1e-16_ohm_m2": 9.12, "resistivity_times_mean_free_path_along_worst_axis_1e-16_ohm_m2": 19.4, "spin_polarisation_of_current_percent": 61}, "ground_state": {"method": "r²SCAN", "program": "dft", "energy_above_hull_meV_per_atom": 44, "magnetic_order": "ferromagnetic"}, "notes_on_the_results": {"notes": ["The plasma frequency is 5.72 eV along b, 4.31 along c and 3.87 along a, with a root mean square of 4.70.", "The resistivity times λ is 9.12 × 10⁻¹⁶ Ω m² along b, 18.7 along c and 19.4 along a, with a harmonic mean of 14.0.", "The mean plasma frequency is 4.22 eV for the majority spin and 2.07 eV for the minority spin, which add in squares. In these sums the two spins have 0.15 and 0.27 states per eV and atom, with root-mean-square velocities of 7.86 and 2.90 × 10⁵ m/s. With one relaxation time, the current's spin polarisation is 61%, in favour of the majority spin.", "The remaining notes are on the crystal's structure and ground state.", "The crystal lies 44 meV per atom above another structure of this formula, one from the Materials Project in space group P4/mmm."]}, "run_times": {"this_property": ["r²SCAN single point with band energies, 3 runs (8 atoms, 864 k-points, spin-polarised): from 10 s (bands at 128 k-points) to 15 s (bands at 320 k-points) on 16 vCPUs (AMD EPYC), summing to 39 s.", "BoltzTraP2, band interpolation and Boltzmann transport, 2 runs (8 atoms, 10 bands): 16 s (128 irreducible k-points) and 17 s (300 irreducible k-points) on 4 vCPUs (AMD EPYC).", "Together these used 13 vCPU-minutes."]}}